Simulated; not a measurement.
{"formula": "MnPd6Al5", "space_group": "Cmmm", "property": "altermagnetism and spin splitting", "method": {"name": "r²SCAN", "program": "dft", "known_error": "Its classing of a given order agreed with a second analysis for all 137 antiferromagnets in our tests, so it is as sure as the calculated order and structure."}, "notes": ["The remaining notes are on the crystal's structure and ground state.", "r²SCAN can give a metal moments that are too large, or that the real one lacks, and can choose the wrong order."], "structure": {"cell": {"a": 4.332, "b": 12.993, "c": 6.114}, "sites": [["Mn", "2a", 0, 0, 0], ["Pd", "4l", 0, 0.5, 0.2587], ["Pd", "8n", 0, 0.1708, 0.2526], ["Al", "2d", 0, 0, 0.5], ["Al", "4i", 0, 0.3362, 0], ["Al", "4j", 0, 0.3344, 0.5]], "relaxed_in": "r²SCAN", "starting_structure": "a calculated one from the Alexandria database"}, "values": {"is_altermagnet": false, "largest_spin_moment_within_a_sphere_μB": 4.13}, "ground_state": {"method": "r²SCAN", "program": "dft", "energy_above_hull_meV_per_atom": 25, "magnetic_order": "antiferromagnetic"}, "notes_on_the_results": {"notes": ["In the calculated order, spins are parallel out to 4.33 Å, and opposed in all of the Mn–Mn pairs at 6.11 Å and in all at 6.85 Å. The real crystal's pattern can be another.", "It isn't an altermagnet, since a translation takes one spin's atoms to the other's, which makes the two spins' bands the same at every k-point. None of the orders that were searched is one."]}}